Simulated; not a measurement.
{"formula": "Ba3LuB9O18", "space_group": "P6_3/m", "property": "refractive index and optical absorption", "method": {"name": "r²SCAN by independent particles, moved to HSE06's gap, without excitons, local fields, phonons or spin–orbit coupling", "program": "dft", "known_error": "In our tests on 54 crystals with direct gaps over 1.2 eV, it missed the refractive index measured below the gap by 3% on average, while Abbe numbers were about a quarter too high, and absorption near the edge was often only half the measured."}, "notes": ["r²SCAN puts lutetium's filled 4f level too high, so it may form the valence top here or mix into it, where a real crystal's doesn't.", "The onsets share the error of HSE06's gap. In our tests on 19 crystals other than halides to which it gave over 6 eV, HSE06 missed the measured gap, mostly an edge of absorption, by 0.65 eV on average, and was usually too narrow.", "The remaining notes are on the crystal's structure and ground state.", "The gap in r²SCAN is typically 20 to 30% too narrow, by our tests."], "values": {"refractive_index_at_long_wavelengths": 1.67, "electronic_permittivity": 2.79, "refractive_index_at_589_nm": 1.68, "refractive_index_at_589_nm_by_polarisation": {"across c": 1.71, "along c": 1.63}, "birefringence_at_long_wavelengths": 0.082, "birefringence_at_589_nm": 0.085, "abbe_number": 70, "onset_of_direct_absorption_at_1_per_μm_eV": 7.56, "onset_above_band_gap_eV": 0.42, "onset_of_direct_absorption_at_10_per_μm_eV": 8.3, "direct_absorption_at_589_nm_per_μm": 0, "efficiency_of_an_ideal_solar_cell_0.5_μm_thick_by_direct_absorption_percent": 0.0}, "structure": {"cell": {"a": 7.202, "c": 16.701}, "sites": [["Ba", "2a", 0, 0, 0.25], ["Ba", "4f", "1/3", "2/3", 0.1291], ["Lu", "2b", 0, 0, 0], ["B", "6h", 0.495, 0.1161, 0.25], ["B", "12i", 0.1661, 0.4481, 0.5812], ["O", "6h", 0.0823, 0.415, 0.25], ["O", "6h", 0.4576, 0.2901, 0.25], ["O", "12i", 0.0066, 0.2471, 0.5813], ["O", "12i", 0.1223, 0.6174, 0.5805]], "relaxed_in": "r²SCAN", "starting_structure": "a calculated one from the Materials Project"}, "ground_state": {"method": "r²SCAN", "program": "dft", "energy_above_hull_meV_per_atom": 3, "magnetic_order": "none"}, "notes_on_the_results": {"notes": ["Every transition is moved up by 1.18 eV, which makes the least direct gap 7.47 eV, as in HSE06. The band gap in HSE06 is 7.15 eV, and without phonons nothing is absorbed between the two.", "The transition across r²SCAN's least direct gap, at Γ, is weak: its Kane energy 2|p|²/m is 0.04 eV, as a mean over polarisations (0.00 across c and 0.12 along c). That is summed over the 2 transitions within about 0.03 eV of the lowest. The first transition at that point whose mean Kane energy is 1 eV or more lies 0.05 eV higher.", "Some polarisation reaches 1 per μm at 7.53 eV, and at 7.86 eV all of them do, a spread of 0.33 eV. By axis, it is first reached at 7.53 eV across c and 7.86 eV along c.", "Up to 14 eV, the mean ε₂, smoothed by 0.1 eV, has a peak of 4.2 at 10.0 eV."]}, "run_times": {"this_property": ["HSE06 single point with band energies (62 atoms, 18 k-points, bands at 3 k-points): 52 s on 32 vCPUs (AMD EPYC).", "r²SCAN single point with independent-particle optics (62 atoms, 32 k-points, 409 bands, k·p interpolation between the k-points): 89 s on 16 vCPUs (AMD EPYC).", "r²SCAN single point with independent-particle optics (62 atoms, 32 k-points, 1 k-point for the optics, 158 empty bands): 33 s on 16 vCPUs (AMD EPYC).", "Together these used 60 vCPU-minutes."]}}